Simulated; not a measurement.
{"material": "amorphous SiO₂/largely crystalline HfO₂ with an oxide layer of 75% Ge and 25% Po", "family": "dipole layers between amorphous silica and largely crystalline hafnia", "design": {"dopant": "Po", "codopant": "Ge", "share": 75}, "added_cations_1e14_per_cm2": {"Ge": 5.44, "Po": 1.81}, "method": "Learned potentials made this structure. NEP89 quenched the two films, and PET-MAD relaxed them, and then, with every mass set to 25 u, melted the middle of the stack at 5000 K, held it at 3200 K for 4.5 ps, cooled it to 1400 K in 9 ps and then to 100 K, and relaxed it. r²SCAN at 500 eV (PAW, Γ point, dipole correction) then relaxed it for up to 12 steps, towards 0.12 eV/Å. Atoms tagged 0 stayed where the potentials put them, and those tagged 2 moved as one body. The undoped stacks' and crystalline oxides' values were calculated beforehand in the DFT code, with the same PAW files. A threshold shift is the vacuum step of a blank, which is the same stack with a layer of HfO₂, less this stack's.", "check_against_measurements": "This method missed its check: for six elements, differences between mean shifts were 0.32 V off, where 0.25 was allowed and predicting no change gives 0.44. That supports a large change's direction, and not its size. The other quantities are unchecked. No measured shift was compared for Ge. No measured shift was compared for Po.", "limits": "There is no silicon channel, gate metal or fixed charge, and the layer was put at the interface by hand. The potentials have no explicit long-range electrostatics. PET-MAD's energies favour large dipoles more than r²SCAN's do, so it probably exaggerates differences between layers. The slab's free faces can set its gap. The melt's height is fixed by an assumed volume for each oxide, which the added thickness mostly repeats.", "note": "This is one small glass. Its step scatters from glass to glass by 0.6 to 1.2 V, depending on the layer, so only the mean of many is a prediction. A state's shares are as the DFT code divides it among the atoms, and another division would give other shares.", "zero_of_the_shifts": "The blank only adds HfO₂ to HfO₂, which should shift nothing, yet its vacuum step lies 0.26 ± 0.05 V from that of the stack with no layer, for an unknown cause. So the zero of these shifts is unsure by about that much, and those from the blank were mostly more negative than the measured ones.", "threshold_shift_of_all_cells_V": {"mean": -0.609, "standard_error": 0.074, "cells": 126, "mean_from_the_stack_with_no_layer": -0.348}, "r2SCAN": {"vacuum_step_hafnia_less_silica_eV": -0.201, "slab_gap_eV": 2.643, "highest_filled_state_shares": {"O": 0.94, "Si": 0.0, "Hf": 0.05, "Ge": 0.0, "Po": 0.0}, "lowest_empty_state_shares": {"O": 0.48, "Si": 0.01, "Hf": 0.06, "Ge": 0.06, "Po": 0.39}, "threshold_shift_V": -1.214, "largest_force_left_eV_per_angstrom": 0.1, "dopants": {"Ge": {"effective_coordination_number": 4.19, "oxygen_bond_angstrom": 1.785, "share_of_its_oxygens_on_Si": 0.09, "share_of_its_oxygens_on_Hf": 0.59}, "Po": {"effective_coordination_number": 3.6, "oxygen_bond_angstrom": 2.063, "share_of_its_oxygens_on_Si": 0.25, "share_of_its_oxygens_on_Hf": 0.38}}, "Si_O_Si_bridges": 44, "oxygens_on_one_Si": 8, "O_O_bonds": 0}, "structure_from_the_learned_potentials": {"cell_angstrom": [10.5, 10.5, 29.0], "elements": "O O O O O Si Si O Si Si Si O Si Si O O O Si O Si Si O O Si Si Si O O O O O Si O O O O O O O O Si O O O Si O O O O O O O O Si O O O Si Si O Si Si Si O Si O Si O O O O O Hf O O O Hf O Hf O O O O O O O Hf O O O Hf Hf O O O O Hf O O O O O O Hf Hf O Hf O Hf O O Hf O O Hf Hf O O Hf O Hf O Hf O Hf O Hf O O Hf O Hf O O Hf O O O O O O O Hf Hf O O O Ge O O Ge O Ge Ge Ge O Ge O O O O O O O O Po Po O", "tags": "101011000000111100101101001100010011001110100001010111001011010010110110211222221212112212212221212111111112222111222112211211122212121221211211111111111111111111111111", "positions_angstrom": [[9.667, 7.493, 10.314], [6.463, 9.793, 5.058], [8.337, 5.866, 11.979], [7.145, 3.904, 5.439], [6.691, 3.737, 11.735], [9.251, 0.835, 8.761], [5.062, 9.721, 5.896], [4.737, 3.018, 5.982], [2.286, 0.317, 5.975], [1.471, 7.931, 7.244], [6.609, 5.971, 8.331], [3.157, 4.156, 7.712], [2.226, 5.682, 11.682], [9.673, 6.047, 11.058], [1.22, 8.143, 8.825], [2.547, 4.404, 12.612], [5.326, 6.929, 7.956], [5.747, 4.28, 6.173], [4.962, 8.886, 11.784], [3.699, 2.698, 7.171], [0.199, 8.703, 9.94], [4.392, 2.72, 11.038], [3.79, 0.089, 5.339], [5.739, 2.435, 11.963], [8.681, 3.822, 6.006], [6.807, 9.943, 8.325], [9.734, 9.981, 9.517], [6.205, 0.898, 11.542], [4.597, 8.189, 5.786], [6.177, 4.528, 7.724], [0.676, 4.201, 8.35], [3.77, 1.831, 9.807], [8.748, 3.639, 7.626], [8.982, 10.395, 5.119], [0.62, 5.973, 11.805], [6.75, 5.775, 9.91], [1.889, 9.407, 6.687], [8.011, 6.479, 7.61], [9.71, 2.196, 9.55], [7.632, 0.822, 8.67], [2.152, 4.1, 8.998], [4.516, 2.015, 8.39], [5.023, 2.348, 13.412], [9.978, 0.842, 7.335], [9.97, 1.032, 5.719], [5.452, 10.163, 7.435], [8.366, 7.775, 5.296], [2.319, 2.574, 9.647], [2.732, 6.909, 6.992], [1.101, 9.32, 11.122], [0.962, 0.732, 5.111], [9.979, 1.348, 13.964], [4.022, 0.282, 10.223], [4.705, 7.472, 12.576], [9.45, 2.54, 5.359], [2.49, 1.681, 6.849], [7.957, 9.419, 15.056], [7.912, 9.303, 5.637], [5.38, 10.111, 10.847], [6.349, 9.38, 9.755], [9.066, 6.73, 6.35], [6.865, 5.378, 11.48], [4.341, 6.862, 6.647], [4.889, 5.607, 5.742], [6.743, 5.247, 16.985], [9.337, 5.275, 5.669], [9.737, 3.708, 8.9], [10.064, 4.162, 14.366], [0.046, 7.358, 6.681], [2.475, 5.237, 10.108], [9.431, 4.793, 10.039], [7.828, 9.237, 7.27], [9.47, 9.365, 22.402], [9.146, 5.72, 20.258], [2.694, 9.923, 15.792], [0.083, 0.615, 22.123], [6.801, 7.614, 23.493], [5.65, 2.365, 23.932], [4.211, 2.363, 22.413], [2.842, 9.356, 23.875], [9.154, 9.539, 20.369], [0.398, 5.865, 23.938], [4.028, 2.572, 19.876], [5.651, 5.868, 23.932], [4.171, 7.598, 18.323], [9.103, 0.566, 18.478], [6.802, 4.116, 23.498], [2.841, 5.86, 23.886], [4.0, 9.374, 20.237], [0.083, 4.113, 22.126], [9.467, 2.365, 22.405], [2.71, 7.602, 19.843], [2.805, 0.613, 21.927], [5.33, 4.113, 22.117], [2.842, 2.355, 23.891], [9.106, 6.918, 14.369], [9.469, 5.865, 22.401], [1.18, 0.603, 18.208], [0.398, 2.362, 23.942], [9.518, 7.637, 18.626], [2.008, 1.19, 12.295], [1.351, 9.38, 20.193], [2.822, 6.999, 15.882], [2.346, 1.236, 16.596], [10.317, 5.644, 18.516], [3.436, 4.922, 17.968], [10.417, 9.397, 18.742], [5.332, 7.611, 22.107], [4.213, 5.861, 22.412], [2.808, 7.601, 21.927], [8.089, 2.369, 23.87], [7.746, 7.238, 19.734], [6.66, 5.672, 20.19], [7.404, 6.427, 17.857], [1.55, 7.61, 23.512], [1.548, 4.11, 23.518], [8.058, 4.115, 21.913], [0.308, 2.142, 16.571], [3.05, 2.624, 13.12], [8.058, 0.619, 21.913], [6.799, 0.616, 23.496], [6.834, 9.388, 19.504], [2.48, 0.576, 19.897], [8.089, 9.366, 23.863], [2.652, 4.275, 19.72], [5.378, 5.733, 16.24], [5.164, 9.482, 18.383], [2.806, 4.103, 21.934], [0.399, 9.363, 23.94], [4.215, 9.361, 22.404], [3.79, 5.898, 20.388], [1.55, 0.611, 23.514], [7.767, 4.814, 15.784], [0.086, 7.616, 22.118], [5.188, 2.207, 18.134], [5.65, 9.365, 23.926], [8.09, 5.869, 23.865], [1.432, 2.282, 20.113], [8.06, 7.613, 21.911], [1.069, 4.009, 18.429], [9.168, 2.385, 20.35], [5.328, 0.615, 22.111], [10.4, 2.359, 18.711], [7.667, 3.964, 19.821], [10.156, 9.18, 13.215], [9.055, 3.967, 18.348], [5.01, 7.95, 14.1], [9.33, 5.465, 15.329], [3.207, 6.908, 12.165], [5.717, 6.239, 12.225], [3.967, 6.295, 17.081], [0.153, 8.838, 15.991], [1.888, 8.425, 16.299], [0.157, 2.626, 14.91], [9.465, 8.585, 14.695], [3.693, 0.461, 18.266], [7.947, 0.436, 19.901], [6.78, 1.828, 19.629], [10.446, 5.893, 16.554], [1.648, 8.298, 18.021], [3.868, 2.43, 16.667], [5.654, 8.488, 16.648], [1.363, 6.104, 19.747], [1.969, 2.4, 14.768], [6.382, 3.918, 17.951], [0.118, 0.392, 12.159], [5.922, 9.611, 15.092], [5.964, 0.533, 17.238]]}, "structure_after_r2SCAN": {"cell_angstrom": [10.5, 10.5, 29.0], "elements": "O O O O O Si Si O Si Si Si O Si Si O O O Si O Si Si O O Si Si Si O O O O O Si O O O O O O O O Si O O O Si O O O O O O O O Si O O O Si Si O Si Si Si O Si O Si O O O O O Hf O O O Hf O Hf O O O O O O O Hf O O O Hf Hf O O O O Hf O O O O O O Hf Hf O Hf O Hf O O Hf O O Hf Hf O O Hf O Hf O Hf O Hf O Hf O O Hf O Hf O O Hf O O O O O O O Hf Hf O O O Ge O O Ge O Ge Ge Ge O Ge O O O O O O O O Po Po O", "tags": "101011000000111100101101001100010011001110100001010111001011010010110110211222221212112212212221212111111112222111222112211211122212121221211211111111111111111111111111", "positions_angstrom": [[9.636, 7.46, 10.291], [6.463, 9.793, 5.058], [8.312, 5.837, 11.977], [7.145, 3.904, 5.439], [6.596, 3.742, 11.786], [9.271, 0.821, 8.774], [5.062, 9.721, 5.896], [4.737, 3.018, 5.982], [2.286, 0.317, 5.975], [1.471, 7.931, 7.244], [6.609, 5.971, 8.331], [3.157, 4.156, 7.712], [2.189, 5.614, 11.715], [9.642, 6.021, 11.055], [1.215, 8.153, 8.827], [2.433, 4.306, 12.638], [5.326, 6.929, 7.956], [5.747, 4.28, 6.173], [4.903, 8.856, 11.782], [3.699, 2.698, 7.171], [0.192, 8.668, 9.967], [4.337, 2.714, 11.027], [3.79, 0.089, 5.339], [5.633, 2.432, 12.002], [8.681, 3.822, 6.006], [6.807, 9.943, 8.325], [9.766, 9.976, 9.533], [6.123, 0.893, 11.577], [4.597, 8.189, 5.786], [6.177, 4.528, 7.724], [0.676, 4.201, 8.35], [3.75, 1.816, 9.802], [8.748, 3.639, 7.626], [8.982, 10.395, 5.119], [0.586, 5.94, 11.799], [6.732, 5.761, 9.914], [1.889, 9.407, 6.687], [8.011, 6.479, 7.61], [9.72, 2.188, 9.551], [7.65, 0.808, 8.676], [2.149, 4.075, 9.002], [4.516, 2.015, 8.39], [4.884, 2.318, 13.437], [9.978, 0.842, 7.335], [9.97, 1.032, 5.719], [5.452, 10.163, 7.435], [8.366, 7.775, 5.296], [2.292, 2.534, 9.613], [2.732, 6.909, 6.992], [1.023, 9.199, 11.228], [0.962, 0.732, 5.111], [9.856, 1.331, 13.994], [3.983, 0.265, 10.214], [4.65, 7.462, 12.629], [9.45, 2.54, 5.359], [2.49, 1.681, 6.849], [7.797, 9.318, 15.151], [7.912, 9.303, 5.637], [5.332, 10.093, 10.868], [6.326, 9.402, 9.761], [9.066, 6.73, 6.35], [6.82, 5.375, 11.499], [4.341, 6.862, 6.647], [4.889, 5.607, 5.742], [6.53, 5.019, 17.165], [9.337, 5.275, 5.669], [9.739, 3.695, 8.899], [9.918, 4.062, 14.571], [0.046, 7.358, 6.681], [2.464, 5.181, 10.139], [9.406, 4.77, 10.033], [7.828, 9.237, 7.27], [9.173, 9.12, 22.613], [8.85, 5.456, 20.462], [2.466, 9.713, 15.979], [-0.215, 0.37, 22.334], [6.504, 7.369, 23.704], [5.353, 2.12, 24.143], [3.913, 2.118, 22.624], [2.545, 9.111, 24.086], [8.905, 9.344, 20.568], [0.1, 5.62, 24.149], [3.75, 2.364, 20.027], [5.353, 5.623, 24.143], [3.954, 7.363, 18.518], [8.857, 0.327, 18.633], [6.505, 3.87, 23.709], [2.543, 5.614, 24.097], [3.735, 9.134, 20.424], [-0.214, 3.868, 22.337], [9.17, 2.12, 22.616], [2.461, 7.36, 20.051], [2.508, 0.368, 22.138], [5.033, 3.868, 22.327], [2.544, 2.11, 24.102], [8.909, 6.776, 14.544], [9.171, 5.62, 22.612], [0.955, 0.377, 18.378], [0.101, 2.117, 24.153], [9.277, 7.411, 18.893], [1.882, 1.093, 12.418], [1.087, 9.159, 20.391], [2.624, 6.804, 16.072], [2.133, 1.018, 16.788], [10.042, 5.417, 18.736], [3.178, 4.698, 18.15], [10.165, 9.17, 18.939], [5.034, 7.366, 22.318], [3.916, 5.616, 22.623], [2.51, 7.356, 22.138], [7.792, 2.123, 24.081], [7.476, 7.017, 19.956], [6.368, 5.455, 20.375], [7.225, 6.156, 18.067], [1.253, 7.365, 23.722], [1.251, 3.865, 23.729], [7.761, 3.87, 22.124], [0.122, 1.93, 16.707], [2.895, 2.547, 13.264], [7.76, 0.374, 22.124], [6.502, 0.37, 23.707], [6.592, 9.153, 19.686], [2.229, 0.331, 20.094], [7.792, 9.12, 24.074], [2.387, 4.049, 19.915], [5.162, 5.518, 16.433], [4.934, 9.239, 18.581], [2.508, 3.857, 22.145], [0.102, 9.117, 24.15], [3.918, 9.116, 22.615], [3.518, 5.659, 20.585], [1.253, 0.366, 23.725], [7.56, 4.626, 15.945], [-0.211, 7.37, 22.328], [4.946, 1.988, 18.324], [5.353, 9.12, 24.136], [7.793, 5.624, 24.076], [1.14, 2.017, 20.317], [7.763, 7.368, 22.121], [0.807, 3.777, 18.626], [8.856, 2.06, 20.53], [5.031, 0.37, 22.322], [10.149, 2.115, 18.899], [7.396, 3.768, 20.027], [10.153, 9.055, 13.473], [8.805, 3.715, 18.568], [4.88, 7.946, 14.148], [9.112, 5.326, 15.524], [3.179, 6.822, 12.197], [5.708, 6.27, 12.246], [3.744, 6.066, 17.279], [-0.067, 8.651, 16.228], [1.673, 8.211, 16.512], [0.015, 2.512, 15.073], [9.295, 8.443, 14.884], [3.476, 0.242, 18.456], [7.737, 0.262, 20.113], [6.493, 1.572, 19.793], [10.192, 5.74, 16.78], [1.423, 8.069, 18.228], [3.666, 2.197, 16.821], [5.499, 8.258, 16.827], [1.095, 5.877, 19.947], [1.825, 2.296, 14.906], [6.148, 3.691, 18.116], [0.026, 0.212, 12.337], [5.766, 9.495, 15.373], [5.724, 0.284, 17.375]]}, "run_times": ["melt and quench of 2 cells with the learned potential PET-MAD, 64 runs (168 atoms): 3,401 to 5,595 s each on 4 vCPUs (AMD EPYC, Intel Xeon).", "r²SCAN relaxation, 128 runs (168 atoms): 415 to 2,333 s each on 16 vCPUs (AMD EPYC, Intel Xeon).", "HSE06 single point, 4 runs (168 atoms): 967 to 1,011 s each on 16 vCPUs (AMD EPYC)."]}